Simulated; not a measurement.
{"formula": "BaRuO3", "space_group": "R-3m", "property": "the optical frequencies, with the atoms that move in each", "method": {"name": "lattice dynamics at Γ, starting from the crystal as relaxed in BLYP", "program": "our DFT code", "run_in": "BLYP", "as_run": ["Our DFT code calculated the vibrations at Γ by perturbation theory in BLYP, for the relaxed crystal, in its magnetic order and averaged over that order's domains."], "in_general": "The harmonic frequencies at the zone centre of the primitive cell are calculated in the ground state's own method and magnetic order, for a metal or an insulator. They leave out the longitudinal shift, anharmonicity and the rest of the zone, so they can't show that a crystal is stable. Against 15 or more crystals' measurements, r²SCAN's and HSE06's highest frequency was typically 2 or 3% off, more if soft. Our DFT code gives the force constants, or VASP the forces on displaced atoms, from which our own scripts take them. The scripts impose the crystal's symmetry and the acoustic sum rule, and find the modes.", "caveats": ["The ground state's runs didn't search the filling of the open d or f shell, so a state of lower energy, perhaps with a gap, may have been missed."]}, "notes": ["Our DFT code calculated the vibrations at Γ by perturbation theory in BLYP, for the relaxed crystal, in its magnetic order and averaged over that order's domains."], "structure": {"cell": {"a": 5.888, "c": 22.14}, "sites": [["Ba", "3a", 0, 0, 0], ["Ba", "6c", 0, 0, 0.2199], ["Ru", "3b", 0, 0, 0.5], ["Ru", "6c", 0, 0, 0.3831], ["O", "9e", 0.5, 0, 0], ["O", "18h", 0.1539, 0.8461, 0.5589]], "relaxed_in": "BLYP", "starting_structure": "a calculated one from the Materials Project"}, "values": {"lowest_optical_vibration_at_Γ_in_cm⁻¹": 26, "highest_vibration_at_Γ_without_the_longitudinal_shift_in_cm⁻¹": 594}, "notes_on_the_results": {"notes": ["Optical vibrations at Γ in cm⁻¹, each with the element that has the largest share of its kinetic energy: 26 (×2, 66% O), 42 (57% Ba), 66 (94% Ba), 72 (99% Ba), 86 (×2, 97% Ba), 95 (×2, 73% Ba), 101 (×2, 64% Ba), 139 (100% O), 146 (100% O), 170 (×2, 59% Ru), 212 (78% Ru), 215 (×2, 57% Ru), 259 (79% Ru), 275 (100% O), 280 (85% O), 287 (×2, 88% O), 294 (×2, 75% O), 327 (×2, 88% O), 379 (×2, 95% O), 380 (×2, 96% O), 389 (80% O), 394 (77% O), 486 (×2, 90% O), 496 (×2, 76% O), 514 (83% O), 548 (×2, 98% O), 562 (96% O), 594 (99% O).", "Each element's frequency in cm⁻¹, if one of its atoms moved in every primitive cell, all in step, with the other atoms held, as a root mean square over sites and directions: Ba 79, Ru 260 and O 375. The root mean square of all the frequencies at Γ, with the three acoustic ones as zero, is 315 cm⁻¹."]}, "run_times": {"this_calculation": ["Our DFT code, BLYP DFPT Γ-point phonons with their ground state (15 atoms, 500 k-points, spin-polarised): 83 min on 16 vCPUs (AMD EPYC)."]}}